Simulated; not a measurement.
{"formula": "NbS4", "space_group": "C2/c", "property": "point defect", "of": {"defect": "Nb vacancy"}, "method": {"name": "HSE06 supercell at one k-point, with the atoms held where r²SCAN+rVV10 left them after a search in PBEsol, and corrected for its size", "program": "VASP 6.6.1, with our DFT code for the band gap and the permittivities, and pydefect 0.10.1 for the correction", "known_error": "This sort of defect wasn't checked systematically, but donors' levels deeper than 0.1 eV were 0.3 eV from measured ones on average, and anion vacancies' 0.5 eV."}, "notes": ["Charges from +3 to −3 were calculated, in a supercell of 60 atoms whose images lie 10.5 Å apart. There, at one mean-value k-point, away from Γ, VASP relaxed 17 defect structures with PBEsol, and then, with r²SCAN+rVV10, the best at each charge that the defect held. A relaxation stops, often at its first step in the second functional, once it is predicted to gain under 4 meV more in the first or 8 meV in the second, and that gain is counted. One that runs out of steps may have up to 50 meV left. The size correction (after Kumagai and Oba) uses a static permittivity of 5.1 to 11.8 by axis.", "Each charge's spin was chosen at a k-point that splits degenerate levels, and in PBEsol unless another came close there, so a higher one may be the true one."], "caution": "Some of these results are doubtful; see the notes after them.", "values": {"host_band_gap_eV": 1.61, "stable_charges": [0, -1, -2], "further_charges_may_be_stable": true, "transition_levels": [{"charges": "0/-1", "above_valence_band_eV": 0.91, "below_conduction_band_eV": 0.7}, {"charges": "-1/-2", "above_valence_band_eV": 1.45, "below_conduction_band_eV": 0.15}]}, "structure": {"cell": {"a": 13.261, "b": 10.491, "c": 7.012, "beta": 112.78}, "sites": [["Nb", "8f", 0.133, 0.2516, 0.3828], ["S", "8f", 0.0114, 0.1539, 0.019], ["S", "8f", 0.03, 0.3488, 0.0361], ["S", "8f", 0.2265, 0.3099, 0.7564], ["S", "8f", 0.2474, 0.4407, 0.5558]], "relaxed_in": "r²SCAN+rVV10", "starting_structure": "a guess, made by putting other elements into another crystal's structure, and relaxing or resizing it with learned potentials"}, "ground_state": {"method": "r²SCAN+rVV10", "program": "our DFT code", "energy_above_hull_meV_per_atom": 16, "magnetic_order": "none"}, "notes_on_the_results": {"notes": ["From another starting structure this defect rearranged the whole cell, so a lower form exists, its energies are upper limits, and its levels may be wrong.", "VASP then ran HSE06 on five of the defect's structures and on the perfect cell, with the atoms held. Those are the states that were stable in r²SCAN or might become so, and the hybrid hasn't tested any other charge. The valence-band top is the perfect cell's highest level, moved by r²SCAN's step from its k-point to the true top, and the gap of 1.6 eV is HSE06's by our DFT code.", "As the Fermi level rises through the gap, the defect's charge goes from 0 to −1, then −2. (0/−1) lies 0.91 eV above the valence-band top and 0.70 eV below the conduction-band bottom. (−1/−2) lies 1.45 eV above the valence-band top and 0.15 eV below the conduction-band bottom. No positive state was found to be stable in the gap (though the crossing (+1/0) lies only 0.02 eV inside the valence band).", "Counting from the valence-band top, the study from r²SCAN+rVV10's energies, in the same gap, has (0/−1) at 0.76 eV; (−1/−2) at 1.36 eV.", "At a charge of 0, with one unpaired electron and 88% of the atoms' spin on four S, its 8 nearest S (at first 2.49 to 2.64 Å away) move by up to 0.3 Å outwards and 0.5 Å inwards, and its nearest Nb (at first 2.89 Å away) moves about 0.05 Å outwards. At a charge of −1, with two unpaired electrons and 87% of the atoms' spin on seven S, its 8 nearest S (at first 2.49 to 2.64 Å away) move by up to 0.3 Å outwards and 0.5 Å inwards, and its nearest Nb (at first 2.89 Å away) moves about 0.15 Å outwards. At a charge of −2, with one unpaired electron and 69% of the atoms' spin on three S, its 8 nearest S (at first 2.49 to 2.64 Å away) move by up to 0.6 Å outwards and 0.8 Å inwards, and its nearest Nb (at first 2.89 Å away) moves by under 0.05 Å on average.", "That near the conduction-band bottom, and at so high a charge, (−1/−2) may not lie in the gap at all, given the error of the correction for the cell's size.", "The study in r²SCAN has these doubts, which the hybrid hasn't tested. Two or more of the vacancy's holes can bond the anions around it in many ways, and the search began from few of those. In our tests on cations' vacancies a wider one lowered some states by over 1 eV, and changed the stable charges of 25 of 38, mostly by adding a positive one low in the gap. So at the charges that hold that many holes the energy may be too high, and a stable charge or a level may be missing or wrong.", "In the study in r²SCAN, the last electron at a charge of −2 is bound hardly more deeply, if at all, than one that traps itself in the perfect crystal, which gains at least 0.22 eV with its self-interaction avoided. So it may belong or pass to the host, and that charge may not be stable.", "The remark that a lower form exists rests on a run at a charge of −5, beyond the charges that were calculated here. So a further charge may be stable, but that doesn't show a lower form at any of these.", "The remaining notes are on the crystal's structure and ground state.", "Learned potentials relaxed some other structures of this formula and put them higher, and DFT didn't calculate them, so one may still be lower.", "At its size, the gap in r²SCAN+rVV10 is typically 20 to 40% too narrow, by our tests, and can be under half the real one."]}, "run_times": {"this_property": ["Our DFT code, r²SCAN single point (20 atoms, 24 k-points): 9 s on 4 vCPUs (AMD EPYC).", "Our DFT code, r²SCAN single point (20 atoms, 96 k-points): 10 s on 16 vCPUs (AMD EPYC).", "Our DFT code, r²SCAN single point with band energies, 2 runs (20 atoms, 24 k-points): 12 s (bands at 68 k-points) and 13 s (bands at 54 k-points) on 16 vCPUs (AMD EPYC).", "Our DFT code, r²SCAN single point with band energies, 2 runs (20 atoms): 16 s (24 k-points, bands at 15 k-points) and 16 s (45 k-points, bands at 4 k-points) on 4 vCPUs (AMD EPYC).", "Our DFT code, HSE06 single point with band energies (20 atoms, 36 k-points, bands at 5 k-points): 2.7 min on 32 vCPUs (AMD EPYC).", "Our DFT code, r²SCAN DFPT Γ-point phonons, permittivity and Born charges with their ground state (20 atoms, 60 k-points, further k-points of its own for the field's response): 2.2 min on 16 vCPUs (AMD EPYC).", "pydefect, finite-size charge corrections, 23 runs: 2 to 4 s each on 4 vCPUs, summing to 51 s.", "Its runs, timed or not, include those on the perfect crystal, and the semilocal search for the defect's structures."]}}